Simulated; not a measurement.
{"formula": "MnAl2Sb2(PO4)6", "space_group": "R-3", "property": "band gap and magnetic moments under pressure", "method": {"name": "r²SCAN+U (U = 1.7 eV on Mn), from cells of slightly less and more volume with the shape and atoms relaxed, at 0 K", "program": "dft", "known_error": "In our tests of r²SCAN on nine mostly stiff crystals without moments, the gap's dE/d ln V was on average 1.0 eV from the measured one and its dE/dP 7 meV per GPa, though a soft crystal's error per GPa can be many times that, and those tests say nothing of a magnet's slopes."}, "notes": ["The slopes leave out spin–orbit coupling, which can change them.", "The remaining notes are on the crystal's structure and ground state.", "In our tests on oxides of divalent Mn or Ni, the gap in r²SCAN with a U was mostly too narrow, by up to 1.8 eV.", "r²SCAN+U can choose the wrong magnetic order, or give one to a crystal that really has none."], "caution": "Some of these results are doubtful; see the notes after them.", "structure": {"cell": {"a": 8.32, "c": 21.22}, "sites": [["Mn", "3a", 0, 0, 0], ["Al", "6c", 0, 0, 0.1442], ["Sb", "6c", 0, 0, 0.3579], ["P", "18f", 0.0104, 0.2923, 0.7517], ["O", "18f", 0.0067, 0.1901, 0.8098], ["O", "18f", -0.0145, 0.8187, 0.9157], ["O", "18f", 0.069, 0.2222, 0.6926], ["O", "18f", 0.0734, 0.2174, 0.4106]], "relaxed_in": "r²SCAN+U (U = 1.7 eV on Mn)", "starting_structure": "a calculated one from the Materials Project"}, "values": {"gap_slope_with_pressure_meV_per_GPa": null, "gap_slope_with_log_volume_eV": null, "least_direct_gap_slope_with_log_volume_eV": null, "log_moment_slope_with_log_volume": 0.0, "hydrostatic_bulk_modulus_GPa": 87.3}, "ground_state": {"method": "r²SCAN+U", "program": "dft", "energy_above_hull_meV_per_atom": 0, "band_gap_eV": 4.2, "band_gap_with_spin_orbit_eV": 4.21, "magnetic_order": "ferromagnetic", "kind_of_order_is_decided_in_this_method": false}, "notes_on_the_results": {"notes": ["With 2% less and more volume (steps of 0.02 in ln V), and the shape and atoms relaxed, in the same magnetic order, the pressure changes by +1.75 and −1.74 GPa, which is a bulk modulus of 87.3 GPa. Each 1% of volume changes a by 0.48% and c by 0.04%.", "The r²SCAN+U gap changes by +110 meV when squeezed and by −133 meV when stretched. Those make no single slope. The squeezed side alone gives a dE/d ln V of −5.50 eV and the stretched side −6.64, and neither counts as a result.", "The least direct gap changes by +116 meV when squeezed and by −141 meV when stretched. Those make no single slope. The squeezed side alone gives a dE/d ln V of −5.80 eV and the stretched side −7.07, and neither counts as a result.", "The integral of the spin density's size, which is 0.14 μB per atom, changes by 0.00% when squeezed and by 0.00% when stretched, so d ln m/d ln V is 0.00. The net moment doesn't change.", "The remaining notes are on the crystal's structure and ground state.", "The magnetic order is undecided, since the lowest states are too close to rank with confidence. The spins lie 8.3 Å or more apart and hardly couple, so they would be paramagnetic at all but the lowest temperatures."]}, "run_times": {"this_property": ["r²SCAN+U relaxation in a fixed cell, 5 runs (35 atoms, 98 k-points, spin-polarised): from 29 s (3 steps) to 67 s (7 steps) on 16 vCPUs (AMD EPYC), summing to 4.1 min.", "r²SCAN+U single point with band energies, 3 runs (35 atoms, 98 k-points, spin-polarised): from 17 s (bands at 16 k-points) to 24 s (bands at 31 k-points) on 16 vCPUs (AMD EPYC), summing to 61 s.", "Together these used 81 vCPU-minutes."]}}